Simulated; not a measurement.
{"material": "amorphous La₃₉Hf₃₃Zr₂₈ oxynitride with 43% N", "nominal_atomic_percent": {"Hf": 13.28, "La": 15.69, "N": 25.7, "O": 34.07, "Zr": 11.26}, "how_its_cells_were_made": "The learned potential PET-MAD-S 1.6 cooled 6 melts of about 99 atoms (starting temperature 4400 to 4500 K) at 96 to 98 K/ps, with its pressure corrected to DFT's, to 45% of their starting temperature, and then to 300 K in a few ps. VASP, in r²SCAN+rVV10 without spin, then relaxed each glass's atoms and volume at 0 K. Springs kept the hot anions from pairing. So fast a quench leaves more disorder than a real glass has, and the composition may really crystallise or unmix.", "cell": "Number 4 of 6. One cell's values scatter about the glass's.", "atoms_in_the_cell": {"Hf": 13, "La": 16, "N": 26, "O": 35, "Zr": 12}, "structure": {"method": "A learned potential's quench, last relaxed in r²SCAN+rVV10 by our DFT code.", "cubic_cell_side_angstrom": 11.776, "positions_angstrom": {"Hf": [[11.23, 8.31, 4.14], [7.22, 11.65, 6.5], [0.46, 7.13, 10.5], [5.7, 7.88, 1.85], [9.49, 11.7, 11.37], [11.46, 3.91, 7.99], [1.41, 4.07, 10.55], [9.45, 1.27, 8.55], [10.61, 2.65, 1.79], [4.09, 8.37, 10.57], [0.74, 0.75, 8.18], [2.29, 1.19, 2.21], [11.36, 5.65, 1.4]], "La": [[4.78, 5.02, 10.81], [0.83, 2.23, 4.97], [4.02, 11.4, 7.77], [6.64, 8.32, 8.06], [7.11, 2.11, 0.58], [9.43, 6.63, 6.57], [3.23, 3.4, 7.39], [2.8, 10.03, 4.27], [5.0, 11.04, 1.51], [5.01, 1.98, 4.29], [8.26, 11.47, 2.9], [8.79, 8.62, 0.58], [8.81, 2.89, 5.39], [2.34, 7.54, 1.71], [9.51, 4.76, 10.74], [1.06, 10.54, 11.09]], "N": [[9.18, 7.21, 3.94], [4.07, 8.96, 2.48], [9.26, 1.42, 1.14], [10.39, 10.32, 3.99], [6.13, 6.8, 3.59], [1.37, 8.14, 5.05], [10.89, 1.55, 6.9], [5.47, 0.84, 11.03], [10.82, 0.12, 9.73], [8.46, 0.56, 5.07], [2.06, 8.44, 11.37], [5.01, 6.94, 9.37], [9.57, 4.6, 1.73], [0.11, 10.67, 7.29], [7.13, 9.28, 2.64], [11.59, 5.32, 9.51], [10.56, 10.4, 0.77], [2.88, 5.04, 9.35], [9.04, 11.08, 7.49], [8.55, 9.98, 10.3], [1.06, 2.72, 9.04], [6.99, 6.76, 6.31], [4.39, 2.05, 8.82], [2.84, 0.13, 0.52], [3.66, 6.03, 6.08], [10.63, 6.95, 0.02]], "O": [[0.83, 9.27, 2.65], [10.06, 4.48, 6.58], [2.86, 9.86, 6.56], [1.24, 6.72, 7.32], [9.85, 3.2, 9.09], [5.74, 9.21, 11.73], [1.27, 0.13, 3.71], [3.8, 0.23, 3.21], [0.32, 1.24, 1.64], [2.69, 2.74, 3.43], [1.09, 4.19, 6.26], [6.35, 1.23, 2.55], [3.02, 3.15, 11.54], [6.4, 11.65, 8.49], [1.33, 5.79, 0.21], [6.76, 3.64, 10.4], [8.13, 1.12, 10.18], [10.81, 8.43, 6.13], [4.99, 9.81, 9.41], [2.16, 1.25, 6.76], [2.26, 0.02, 9.45], [2.66, 8.38, 8.79], [7.31, 4.35, 4.11], [7.43, 6.63, 1.09], [7.71, 1.92, 7.49], [8.9, 7.97, 8.39], [11.54, 3.77, 0.25], [4.4, 6.89, 0.44], [6.91, 9.67, 5.98], [10.61, 2.56, 3.8], [5.32, 0.39, 5.91], [7.49, 11.3, 0.55], [0.3, 6.45, 3.11], [5.2, 3.66, 5.92], [11.71, 8.72, 9.34]], "Zr": [[1.73, 6.16, 5.49], [1.16, 8.88, 7.14], [10.37, 11.34, 5.98], [3.33, 6.62, 8.14], [3.47, 1.35, 10.68], [8.13, 5.72, 2.82], [11.57, 10.96, 2.49], [6.35, 1.97, 9.15], [9.97, 9.73, 8.77], [7.35, 8.29, 4.45], [6.58, 10.83, 10.45], [5.72, 5.59, 5.3]]}}, "density": {"method": "The volume that VASP's r²SCAN+rVV10 gave after the learned potential's quench.", "known_error": "It was 4% from the measured density (root mean square) in 45 oxide glasses and dense films.", "g_per_cm3": 6.67}, "thermal_conductivity": {"method": "Calculated by the harmonic theory of Allen and Feldman, in r²SCAN+rVV10 without spin, by our plane-wave PAW DFT code. That relaxed the cell's atoms again at its volume, to 0.003 eV/Å, and found its force constants by perturbation theory, at 500 eV and Γ. They were interpolated to 4×4×4 wavevectors, with the long-ranged forces of the Born charges. A mode's diffusivity sums its couplings to the others by the heat flux, and we gave that sum's delta function a Gaussian's standard deviation of 0.94 meV, which is four spacings of the lower half of the modes. The modes have Bose–Einstein statistics, and the structure is frozen at every temperature. Anharmonicity, the long free paths of sound waves, any electrons' heat and a film's interfaces are left out.", "known_error": "It usually reads low, and it failed its check on films. For about 55 bulk oxide glasses at room temperature, it gave a median 0.8 of the measured value, and 0.65 to 1.1 for eight in ten. About a quarter of those were measured as diffusivities, which we multiplied by our own heat capacities. For 19 oxide and nitride films the median was 0.8 too, but that range was 0.5 to 1.6, and it predicted the changes between one laboratory's films no better than assuming none. In–Zn and In–Ga–Zn oxides read 0.45 to 0.75, and no oxide of Hf or Zr could be checked. Other temperatures are nearly unchecked, and the cold values can be much lower still, as Si₃N₄'s was at 100 K.", "at_300_k_w_per_m_k": 0.667, "along_x_y_and_z_at_300_k_w_per_m_k": [0.7, 0.626, 0.676], "by_temperature_w_per_m_k": {"100 K": 0.352, "150 K": 0.473, "200 K": 0.562, "250 K": 0.624, "300 K": 0.667, "400 K": 0.72, "500 K": 0.749, "600 K": 0.767}}, "dielectric_response": {"method": "Perturbation theory in r²SCAN+rVV10 by our DFT code, on a shifted 2×2×2 mesh, with the ions' part from the harmonic modes at Γ. One soft mode can dominate that part in a cell.", "known_error": "These weren't themselves checked against measurements. In 356 oxide cells both constants were a median 2% above those of a method in VASP, whose static constant erred by about 25% against measured oxides. That one was 1.6 to 1.8 times too high for five of nine films with much La or Zr, and only 0.4 to 0.6 of the four highest measured constants, those of Nb₂O₅, SrTa₂O₆, LaLuO₃ and a bismuth borate.", "electronic_dielectric_constant": 5.34, "static_dielectric_constant": 21.5, "mean_born_charges_e": {"Hf": 4.59, "La": 4.11, "N": -3.26, "O": -2.68, "Zr": 4.45}}, "run_times": ["r²SCAN+rVV10 relaxation, perturbation theory with a field and Allen–Feldman sums in our DFT code (102 atoms): 1,019 s on 16 vCPUs (AMD EPYC)."]}